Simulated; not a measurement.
{"formula": "HfTa2Pd9", "space_group": "I4/mmm", "property": "Bader charges", "method": {"name": "r²SCAN, with Bader's analysis of the density", "program": "our DFT code", "known_error": "In our tests on over 100 crystals, our DFT code's and VASP's mean charges of an element differed by 0.01 e in the median, and by about 0.3 e at most, in perchlorates, where our DFT code's match a calculation with all the electrons."}, "notes": ["Sites are numbered by element in the order of the structure's list, and are given only where an element's atoms differ by 0.05 e or more.", "A Bader charge is not an oxidation state: in a salt it's usually smaller, and in an alloy it also counts how the atoms share the space.", "Our own script averages the atoms' charges, and gives any maximum of the density on a bond between two like atoms of a non-metal or metalloid to those atoms.", "Electrons between the atoms, as in an electride, count as an atom's unless the density has a maximum there.", "The values leave out spin–orbit coupling."], "structure": {"cell": {"a": 3.918, "c": 24.099}, "sites": [["Hf", "2a", 0, 0, 0], ["Ta", "4e", 0, 0, 0.3333], ["Pd", "2b", 0, 0, 0.5], ["Pd", "4d", 0, 0.5, 0.25], ["Pd", "4e", 0, 0, 0.1681], ["Pd", "8g", 0, 0.5, 0.0863]], "relaxed_in": "r²SCAN", "starting_structure": "a calculated one, made by putting other elements into a structure from the Materials Project or the Crystallography Open Database and relaxing it with the learned potential PET-OMat"}, "values": {"mean_charges_e": {"Hf": 1.83, "Ta": 1.59, "Pd": -0.56}, "charges_of_unlike_sites_e": {"Pd1": -0.67, "Pd2": -0.51, "Pd3": -0.53, "Pd4": -0.57}, "mean_basin_volumes_Å3": {"Hf": 12.5, "Ta": 13.1, "Pd": 16.3}}, "ground_state": {"method": "r²SCAN", "program": "our DFT code", "energy_above_hull_meV_per_atom": 19, "magnetic_order": "none"}, "run_times": {"this_property": ["Our DFT code, r²SCAN single point with Bader charges (12 atoms, 484 k-points): 44 s on 4 vCPUs (AMD EPYC)."]}}